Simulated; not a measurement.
{"formula": "CaSnS2", "space_group": "Pmn2_1", "property": "effective masses", "method": {"name": "r²SCAN without spin–orbit coupling or phonons, as the bare bands' conductivity masses, averaged over each edge's carriers at 300 K", "program": "The DFT code and BoltzTraP2 26.3.1", "known_error": "Our tests don't cover masses that fail their checks, or that are from a gap under 0.1 eV."}, "notes": ["Carrier masses, by BoltzTraP2 on the DFT code's bands in r²SCAN without spin–orbit coupling, whose gap is 0.78 eV. They are averaged over the carriers in all of a band edge's valleys at 300 K, with one relaxation time. Below, k is in the reciprocal axes of the conventional cell. The figures in these notes are only a guide, and aren't given as values."], "caution": "Some of these results are doubtful; see the notes after them.", "values": {"electron_mass_mₑ": null, "hole_mass_mₑ": null}, "structure": {"cell": {"a": 4.065, "b": 11.658, "c": 4.105}, "sites": [["Ca", "2a", 0, 0.1232, 0], ["Sn", "2a", 0, 0.6338, 0.0222], ["S", "2a", 0, 0.3614, 0.9684], ["S", "2a", 0, 0.8775, 1.0016]], "relaxed_in": "r²SCAN", "starting_structure": "a calculated one from the Open Quantum Materials Database"}, "ground_state": {"method": "r²SCAN", "program": "dft", "energy_above_hull_meV_per_atom": 63, "magnetic_order": "none"}, "notes_on_the_results": {"notes": ["Electrons, whose edge lies at a point near k = (0, 0, 0.48): 0.14 mₑ along c, 0.23 along a and 2.62 along b, with a harmonic mean of 0.25. Within the layers the mass runs from 0.14 mₑ along c to 0.23 along a, with a harmonic mean of 0.17. Their density-of-states mass, with all bands and valleys, is 0.70 mₑ. At the edge's own wavevector, the next band lies 0.03 eV higher. Among the states within 0.1 eV of the edge, that vertical distance falls to zero.", "Holes, whose edge lies at a point near k = (0, 0.5, 0.48): 0.13 mₑ along a, 0.13 along c and 18.9 along b, with a harmonic mean of 0.19. Within the layers the harmonic mean is 0.13. Their band comes within 0.02 eV of that edge at a point near k = (0, 0, 0.48), where the gap counts as direct. Their density-of-states mass, with all bands and valleys, is 0.81 mₑ. At the edge's own wavevector, the next band lies 0.07 eV lower. Among the states within 0.1 eV of the edge, that vertical distance falls to zero.", "The interpolation failed our checks on a uniform k-mesh of 270 points, so these masses are from one of 1,960, with any finer points near the band edges.", "These masses aren't settled, since they fail our usual checks: an interpolated band edge lies 16 meV from the calculated one.", "The remaining notes are on the crystal's structure and ground state.", "Another structure of this formula, one built by analogy with a form of BaSnS₂, in space group P2_1/c, lies 21 meV per atom below the crystal.", "At its size, the gap in r²SCAN is typically 20 to 40% too narrow, by our tests, and can be under half the real one."]}, "run_times": {"this_property": ["r²SCAN single point with band energies, 5 runs (8 atoms, 50 k-points): from 7 s (bands at 2 k-points) to 34 s (bands at 144 k-points) on 4 vCPUs (Intel Xeon), summing to 79 s.", "r²SCAN single point with band energies, 20 runs (8 atoms, 50 k-points): from 7 s (bands at 320 k-points) to 78 s (bands at 2,047 k-points) on 16 vCPUs, summing to 8.5 min.", "BoltzTraP2, band interpolation and Boltzmann transport (8 atoms, 4 bands, 700 irreducible k-points): 23 s on 4 vCPUs (AMD EPYC).", "BoltzTraP2, band interpolation and Boltzmann transport, 2 runs (8 atoms, 4 bands): 1.7 min (1,812 irreducible k-points) and 12 min (4,307 irreducible k-points) on 32 vCPUs (Intel Xeon).", "Together these used 9.5 vCPU-hours."]}}